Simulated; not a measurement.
{"film": "amorphous Ga–Zn oxide (Ga:Zn = 5:1)", "defect": "an oxygen vacancy", "method": "Plane-wave PAW DFT in VASP 6.6.1, with the potentials In_d, Ga_d_GW, Zn, O and H, at 450 eV, in a periodic amorphous cell of about 72 metal atoms, made self-consistent at the one k-point (¼, ¼, ¼). Each run begins with a rough one in PBEsol, which in a charged cell gives a BRMIX warning, as it starts from neutral atoms. Every run is a single point at a structure that r²SCAN relaxed in our DFT code, in a cell that a learned potential had quenched. A defect's structure is a minimum from a search about one site. It needn't be the lowest there, nor its charge the stable one. The cell has one defect for about 100 O, and a uniform background cancels any charge. Its O are matched to the perfect film's by the least movement, which also names any vacant site, and a distance from the defect is from the nearest of that site and its H. r²SCAN and LAK are meta-GGAs, and HSE06 is a screened hybrid. A quadrupole coupling, as NMR sees it, is C_Q = eQV_zz/h, where V_zz is the largest principal value in size of the electric field gradient at the nucleus, with the atoms at rest and no spin. η is that tensor's asymmetry, from 0 to 1, and near 1 the sign of C_Q means little. Q is 2.85783 for ²H, −25.58 for ¹⁷O, 772 for ¹¹⁵In, 107 for ⁷¹Ga and 122 for ⁶⁷Zn, in mb (Pyykkö, Mol. Phys. 116, 1328, 2018), the last good to 8%. The cores are frozen, so their polarisation is left out. The atoms described are any H, any hydroxyl's O, the nearest metal to any H on metal and, where electrons are trapped, the nearby metal or pair of metals whose spheres gain most s electrons in r²SCAN. Beside an H, those must also match the metals that hold the electrons in our DFT code. If that leaves no O or no metal, the most changed one is added, which is that within 4 Å whose 1s level the defect moves most, up or down. In, Ga and Zn count as bonded to O within 2.65, 2.35 and 2.5 Å, and to H within 2.45, 2.2 and 2.25, and H to O within 1.3.", "film's_making": "The film is modelled by 8 cubic, periodic and stoichiometric cells of 174 atoms, with no surface and no hydrogen of their own. A learned potential cooled each from a melt, at 10 K/ps from 1,900 to 700 K, at no pressure. r²SCAN relaxed the cells to zero pressure, though a cube keeps a shear stress of about 1 GPa, and aged them: it put a vacancy (neutral, and +2) or a proton at each O, or a hydride beside each metal atom, relaxed, undid that and relaxed again, and kept any form that was over 0.04 eV lower with no O–O or metal–metal bond. A wider search can still find lower ones. A sputtered or ALD film isn't made so, and its structure may differ.", "known_errors": "Against PySCF's r²SCAN with all electrons in 11 small molecules, the gradients at In, Ga and Zn were on average 10 to 12% too small with the usual potentials, and 2 to 4% with semicore ones, which free the next s and p shells. With either they were about 4% too small at O, and 3% too large at H. In four cells of amorphous InGaZnO₄, semicore potentials raised In's by 10%, Ga's by 9% and Zn's by 4%. No value here is corrected for that. In five defects' cells with the usual potentials, a cutoff of 600 eV or four k-points moved an element's in r²SCAN by under 1% on average. No larger cell was tried, and no second code has repeated a film.", "lab_check": "Against seven measured couplings of Zn, Ga and O in crystalline oxides and hydroxides, r²SCAN's median miss was 20%, which misses our bar of 15%, LAK's 20% and HSE06's 18%. r²SCAN's were 20 to 26% too small at three Ga, 43% at the one Zn, and up to 17% too large at three O. With semicore potentials, which we tried afterwards, its median miss was 18%. We found none at In or H, or in a film.", "series": "Quadrupole couplings: oxygen vacancies in amorphous Ga–Zn oxide (Ga:Zn = 5:1)", "cell": {"name": "cell 8, site 132", "atoms_with_no_defect": "Ga60 Zn12 O102", "side_Å": 12.8, "film's_density_g/cm³": 5.2}, "charge": "0", "metals_about_the_vacant_site_in_the_perfect_film": "Ga3", "atoms_within_4_Å_of_the_defect_or_described_below,_by_their_numbers_in_this_cell,_xyz_in_Å": "the vacant site: 0.00 0.00 0.00; Ga 59: -0.50 -0.79 1.22; Ga 39: -1.05 0.84 -0.80; O 164: 1.44 -0.52 1.40; Ga 50: 2.05 -0.78 -0.26; O 77: -0.27 -2.64 0.78; O 130: -0.42 2.59 -0.96; O 104: 1.40 -1.95 -1.58; O 144: -2.21 -0.47 1.98; O 74: -1.42 0.47 -2.63; O 135: -2.86 1.08 -0.28; O 166: 2.63 0.38 -1.62; Ga 49: -0.02 -2.97 -1.00; Zn 70: 2.36 0.71 2.55; Ga 11: 0.59 3.51 0.23; O 134: -1.52 -2.61 -2.02; O 87: 0.66 1.30 3.42; O 146: -0.44 -1.21 3.51; Ga 19: -3.52 0.70 1.41; Ga 58: 2.32 -0.94 -2.97; O 155: 2.25 3.13 0.99", "nuclei": [{"nucleus": "¹⁷O of atom 146", "is": "the most changed O within 4 Å", "neighbours_(and_how_many_O_each_metal_has)": "Ga at 1.87 Å (5 O), Ga at 1.95 Å (6 O), Ga at 1.98 Å (5 O), Ga at 2.34 Å (4 O)", "from_the_defect_Å": 3.74, "in_the_perfect_film": "Ga at 1.89 Å (5 O), Ga at 1.96 Å (6 O), Ga at 1.98 Å (5 O), Ga at 2.04 Å (5 O)", "moved_from_there_Å": 0.07, "in_the_perfect_film_in_r²SCAN": {"C_Q_MHz": 1.64, "η": 0.59}, "C_Q_MHz": {"r²SCAN": -1.47, "LAK": -1.39, "HSE06": -1.51}, "η": {"r²SCAN": 0.72, "LAK": 0.8, "HSE06": 0.63}}, {"nucleus": "⁷¹Ga of atom 39", "is": "a metal with a share of the trapped electrons", "neighbours": "O at 1.87, 1.90 and 1.91 Å; nearest metal Ga at 2.65 Å", "from_the_defect_Å": 1.56, "in_the_perfect_film": "O at 1.81, 1.84, 1.85 and 1.86 Å; nearest metal Ga at 3.09 Å", "moved_from_there_Å": 0.32, "s_electrons_gained_in_r²SCAN": 0.1, "in_the_perfect_film_in_r²SCAN": {"C_Q_MHz": -9.6, "η": 0.85}, "C_Q_MHz": {"r²SCAN": -16.3, "LAK": -17.8, "HSE06": -17.5}, "η": {"r²SCAN": 0.68, "LAK": 0.63, "HSE06": 0.66}}, {"nucleus": "⁷¹Ga of atom 59", "is": "a metal with a share of the trapped electrons", "neighbours": "O at 1.90, 1.91, 1.97 and 2.34 Å; nearest metal Ga at 2.65 Å", "from_the_defect_Å": 1.53, "in_the_perfect_film": "O at 1.89, 1.90, 1.92, 1.98 and 2.01 Å; nearest metal Ga at 2.86 Å", "moved_from_there_Å": 0.47, "s_electrons_gained_in_r²SCAN": 0.08, "in_the_perfect_film_in_r²SCAN": {"C_Q_MHz": 12.2, "η": 0.91}, "C_Q_MHz": {"r²SCAN": 19.9, "LAK": 20.2, "HSE06": 20.4}, "η": {"r²SCAN": 0.6, "LAK": 0.51, "HSE06": 0.56}}], "other_atoms_within_4_Å": {"columns": "the atom (and its neighbours), its distance from the defect in Å, C_Q in MHz in the perfect film in r²SCAN, the same here in r²SCAN, LAK and HSE06, and η here in r²SCAN", "rows": ["O 164 (Ga2Zn, was Ga2Zn2) 2.08 2.17 4.68 4.37 4.89 0.27", "Ga 50 (4 O, was 5 O) 2.21 20.5 -24.8 -25.0 -26.1 0.52", "O 77 (Ga2Zn) 2.76 4.94 5.19 4.85 5.37 0.28", "O 130 (Ga2Zn) 2.80 5.23 5.42 4.99 5.59 0.35", "O 104 (Ga3) 2.87 5.42 5.38 4.99 5.60 0.40", "O 144 (Ga3) 3.00 4.24 3.83 3.46 4.07 0.51", "O 74 (Ga3) 3.03 4.73 4.98 4.60 5.15 0.14", "O 135 (Ga3) 3.07 5.18 4.91 4.45 5.16 0.05", "O 166 (Ga3) 3.11 2.56 2.43 2.26 2.50 0.45", "Ga 49 (4 O) 3.14 10.0 9.7 9.6 10.1 0.62", "Zn 70 (4 O) 3.55 -26.3 -26.7 -26.9 -28.1 0.54", "Ga 11 (4 O) 3.57 -15.5 -16.3 -16.2 -17.0 0.76", "O 134 (Ga3Zn) 3.63 1.86 -1.70 -1.53 -1.85 0.70", "O 87 (Ga2Zn) 3.71 -4.89 5.21 -4.88 5.39 0.98", "Ga 19 (5 O) 3.85 10.9 10.0 10.0 10.2 0.72", "Ga 58 (5 O) 3.88 -16.5 -18.6 -18.6 -19.3 0.49", "O 155 (Ga2Zn) 3.98 4.48 4.38 -4.04 4.57 0.95"]}, "run_times": ["r²SCAN ground state, with core levels and field gradients, in VASP, 2 runs (173 to 174 atoms): 658 to 838 s each on 16 vCPUs (Intel Xeon).", "LAK ground state, with core levels and field gradients, in VASP (173 atoms): 722 s on 16 vCPUs (AMD EPYC).", "HSE06 ground state, with core levels and field gradients, in VASP (173 atoms): 2,958 s on 16 vCPUs (Intel Xeon)."]}